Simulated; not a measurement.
{"formula": "V6NiRh5", "space_group": "Immm", "property": "Bader charges", "method": {"name": "r²SCAN, with Bader's analysis of the density", "program": "our DFT code", "known_error": "In our tests on over 100 crystals, our DFT code's and VASP's mean charges of an element differed by 0.01 e in the median, and by about 0.3 e at most, in perchlorates, where our DFT code's match a calculation with all the electrons."}, "notes": ["Sites are numbered by element in the order of the structure's list, and are given only where an element's atoms differ by 0.05 e or more.", "A Bader charge is not an oxidation state: in a salt it's usually smaller, and in an alloy it also counts how the atoms share the space.", "Our own script averages the atoms' charges, and gives any maximum of the density on a bond between two like atoms of a non-metal or metalloid to those atoms.", "Electrons between the atoms, as in an electride, count as an atom's unless the density has a maximum there.", "The remaining notes are on the crystal's structure and ground state.", "r²SCAN can give a metal moments that are too large, or that the real one lacks, and can choose the wrong order."], "caution": "The crystal's structure or ground state is in some doubt; see the notes after the results.", "values": {"mean_charges_e": {"V": 1.01, "Ni": -0.64, "Rh": -1.08}, "charges_of_unlike_sites_e": {"V1": 0.97, "V2": 1.03, "Rh1": -1.08, "Rh2": -1.12, "Rh3": -1.04}, "mean_basin_volumes_Å3": {"V": 9.9, "Ni": 13.0, "Rh": 17.2}}, "structure": {"cell": {"a": 3.8, "b": 7.274, "c": 11.476}, "sites": [["V", "4g", 0, 0.2469, 0], ["V", "8l", 0, 0.2512, 0.338], ["Ni", "2b", 0, 0.5, 0.5], ["Rh", "2c", 0.5, 0.5, 0], ["Rh", "4i", 0, 0, 0.1601], ["Rh", "4j", 0.5, 0, 0.3305]], "relaxed_in": "r²SCAN", "starting_structure": "a calculated one from the Alexandria database"}, "ground_state": {"method": "r²SCAN", "program": "our DFT code", "energy_above_hull_meV_per_atom": 35, "magnetic_order": "antiferromagnetic", "kind_of_order_is_decided_in_this_method": false}, "notes_on_the_results": {"notes": ["The remaining notes are on the crystal's structure and ground state.", "The magnetic order is undecided, since the lowest states are too close to rank with confidence.", "In its magnetic order, a distortion shifts atoms by up to 0.02 Å, which is averaged out in the structure that is given."]}, "run_times": {"this_property": ["Our DFT code, r²SCAN single point with Bader charges (24 atoms, 360 k-points, spin-polarised): 4.2 min on 16 vCPUs (AMD EPYC)."]}}